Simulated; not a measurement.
{"formula": "Rb2SrU2S7", "space_group": "I4/mmm", "property": "band gap", "method": {"name": "HSE06, without phonons or spin–orbit coupling", "program": "dft", "known_error": "We have no test on such magnets, and in our tests on four magnetic dioxides of actinides HSE06 missed the measured gap by 0.3 eV on average."}, "notes": ["Whether the gap is direct is judged in the zone of the magnetic cell, which is twice as large as the crystal's primitive cell and folds its bands.", "Spin–orbit coupling, which is left out, splits a partly filled f shell, and may change this gap markedly.", "The remaining notes are on the crystal's structure and ground state.", "A partly filled 5f shell has several states in r²SCAN, and a calculation can end in one that is up to 0.1 eV per atom above the lowest, with another gap and another ranking of the magnetic orders.", "The ground state's moments on uranium are the spins alone, without the orbital moments that spin–orbit coupling brings. The real moments on uranium, and their order, may be quite different, or they may vanish.", "r²SCAN puts the filled 5f levels of uranium too high and the empty ones too low, so the real gap may be much wider than r²SCAN's.", "r²SCAN+rVV10 can choose the wrong magnetic order, or give one to a crystal that really has none."], "caution": "The crystal's structure or ground state is in some doubt; see the notes after the results.", "values": {"band_gap_eV": 1.97, "gap_type": "direct", "least_direct_gap_eV": 1.97, "band_gap_with_spin_orbit_eV": null}, "structure": {"cell": {"a": 5.185, "c": 26.44}, "sites": [["Rb", "4e", 0, 0, 0.1842], ["Sr", "2a", 0, 0, 0], ["U", "4e", 0, 0, 0.4025], ["S", "2b", 0, 0, 0.5], ["S", "4e", 0, 0, 0.3097], ["S", "8g", 0, 0.5, 0.0853]], "relaxed_in": "r²SCAN+rVV10", "starting_structure": "a calculated one from the Alexandria database"}, "ground_state": {"method": "r²SCAN+rVV10", "program": "dft", "energy_above_hull_meV_per_atom": 69, "band_gap_eV": 1.16, "band_gap_with_spin_orbit_eV": 0.85, "magnetic_order": "antiferromagnetic", "kind_of_order_is_decided_in_this_method": false}, "notes_on_the_results": {"notes": ["HSE06 with spin–orbit coupling isn't set up here for magnets. The change that the coupling makes in r²SCAN+rVV10 would leave a gap of 1.66 eV, but what it does to this partly filled shell there needn't hold in HSE06.", "The remaining notes are on the crystal's structure and ground state.", "Its orders lie further apart than couplings of spins could put them, mostly by their fillings of the 5f orbitals, so the order is in doubt."]}, "run_times": {"this_property": ["HSE06 single point with band energies, 2 runs (24 atoms, 15 k-points, bands at 6 k-points, spin-polarised): 9.7 to 12 min each on 32 vCPUs (Intel Xeon).", "PBEsol+U single point, 2 runs (24 atoms, 6 k-points, spin-polarised): 42 to 50 s each on 4 vCPUs (Intel Xeon).", "PBEsol+U search for the lowest filling of the orbitals (24 atoms, 6 k-points, spin-polarised, light settings): 33 s on 4 vCPUs (Intel Xeon).", "Together these used 12 vCPU-hours."]}}